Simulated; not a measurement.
{"material": "amorphous Si₀.₇Zr₀.₃O₂ on monolayer MoS₂", "family": "amorphous insulators on monolayer channels", "design": {"channel": "MoS2", "host": "Si", "guest": "Zr", "share": 0.3, "nitrogen": 0}, "what": "one periodic stack of amorphous Si₀.₇Zr₀.₃O₂ and monolayer MoS₂, with two interfaces", "formula": "Mo12Zr12H8O84S24Si28", "method": "A stack is periodic, with one perfect trigonal prismatic sheet of 12 formula units between the two faces of a film of the insulator. The film was melted and quenched alone by the learned potential PET-MAD, with every mass set to 25 u, and four hydrogens on each face, which extra anions balance (two H₂O in an oxide). Restraints kept it within 21 Å, the anions apart, and each hydrogen on an anion near its face. That potential, with D3's dispersion, laid the sheet on the film and set the stack's height. Then r²SCAN+rVV10 relaxed its atoms for up to about eight steps at Γ, and r²SCAN at one other k-point lined up the sheet and the film's middle by the potentials at their atoms. The insulator's edges are medians over 6 cells of the glass alone, which PET-MAD quenched and r²SCAN relaxed. They are from PBE0 with 1/ε∞ of exact exchange, in one snapshot of PET-MAD's zero-point and 300 K vibrations. The sheet is cut from the 2H crystal, as r²SCAN+rVV10 relaxes that. Its edges are the free sheet's in HSE06, each moved as spin–orbit coupling moves r²SCAN's. The code is our DFT code, but for the crystal, the spin–orbit shifts and the glass's ε∞, which are VASP's.", "check_against_measurements": {"summary": "This method failed its check, against 20 barriers for holes by photoemission on MoS₂ and WS₂ of one or more layers. A change of insulator was 1.31 eV off (root mean square), where 0.5 was allowed and predicting no change gives 1.28. The values were 1.0 eV off, and the worst, one each of TiO₂ and ZnO, 2.5 eV. Three changes of channel on silica were 0.95 eV off, against 0.57. Six conduction edges by internal photoemission were from 0.4 eV too low to 1.4 eV too high. These figures are from before hydrogen was tethered to the anions in the melt. The channel's gap, which the barrier for electrons subtracts, is unchecked, as are the density, the permittivity and the bonds.", "properties": {}}, "caveats": ["The barriers rest on the dipoles of the film's faces, which the potential and the assumed amount of hydrogen set, and the standard errors leave that out. The potential feels no long-range field, and nothing keeps a film unpolarised. So a stack's barriers are for the film's middle, between faces whose own can differ by 2 eV. An insulator that is grown on a sheet may meet it quite differently, and its screening of the sheet's gap isn't included.", "A stack has a gap if r²SCAN gives it over 0.3 eV at its one k-point. The others are averaged in, and the mean is unsound if they are the majority.", "By our own rule, a cell is partly crystallised if its cations' strongest Bragg peak is over half a perfect crystal's. Glassy ones have 0.15 to 0.4 of it, and some lie between.", "The hybrid's gaps of these glasses can miss those of real films by about 2 eV either way. Silica's is 9.9 eV against a measured 8.9 (Afanas'ev and Stesmans, 2000).", "The quick quench leaves defects in some films, such as molecules of water, or silicon with under four anions."], "against_photoemission": "This very pair wasn't compared. In the check's SiO₂ on monolayer MoS₂, the insulator's conduction edge over the channel's valence edge is 1.41 eV above one group's measured value. In the check's SiO₂ on multilayer MoS₂, the insulator's conduction edge over the channel's valence edge is 0.97 eV above one group's measured value. This design may miss by another amount.", "this_stack": {"electron_barrier_ev": 2.706, "hole_barrier_ev": 3.396, "r2scan_gap_at_one_k_point_ev": 2.135}, "mean_of_all_stacks": {"electron_barrier_ev": 2.705, "hole_barrier_ev": 3.397, "percent_with_a_gap": 100.0}, "partly_crystallised": false, "strongest_bragg_peak_of_the_cations": 0.258, "closest_pair_across_without_hydrogen": {"atoms": "S–O", "angstrom": 2.98}, "hydrogens_on_no_anion": 0, "oxygens_with_two_or_more_hydrogens": 0, "silicons_with_under_four_anions": 0, "quench_ps": 13.8, "structure_from_learned_potential": {"lattice_angstrom": [[11.0, 0.0, 0.0], [-5.5, 9.526, 0.0], [0.0, 0.0, 28.091]], "sites_fractional": [["Mo", 0.1668, 0.6673, 0.0545], ["S", 0.8334, 0.3329, 0.9991], ["S", 0.8342, 0.3336, 0.1096], ["Mo", 0.333, 0.0006, 0.0547], ["S", 0.0005, 0.6677, 0.9991], ["S", 0.0, 0.6676, 0.1096], ["Mo", 0.1666, 0.1666, 0.0547], ["S", 0.8334, 0.8339, 0.9993], ["S", 0.8342, 0.8338, 0.11], ["Mo", 0.3328, 0.4994, 0.0551], ["S", 0.0003, 0.1668, 0.9994], ["S", 0.0005, 0.1676, 0.11], ["Mo", 0.5003, 0.8341, 0.055], ["S", 0.1664, 0.4998, 0.9996], ["S", 0.1658, 0.5004, 0.1099], ["Mo", 0.4999, 0.3335, 0.0546], ["S", 0.1669, 0.0008, 0.9993], ["S", 0.1664, 0.0004, 0.11], ["Mo", 0.6673, 0.6666, 0.0548], ["S", 0.3331, 0.3336, 0.9995], ["S", 0.3335, 0.3332, 0.1101], ["Mo", 0.8338, 0.0006, 0.0548], ["S", 0.4999, 0.6662, 0.0004], ["S", 0.5004, 0.667, 0.1103], ["Mo", 0.6669, 0.1674, 0.0548], ["S", 0.3344, 0.8344, 0.9994], ["S", 0.333, 0.8342, 0.1099], ["Mo", 0.8332, 0.4996, 0.0544], ["S", 0.4999, 0.1668, 0.9994], ["S", 0.4998, 0.1677, 0.11], ["Mo", 0.0006, 0.8345, 0.0545], ["S", 0.6664, 0.5001, 0.9991], ["S", 0.6663, 0.4999, 0.1097], ["Mo", 0.9996, 0.333, 0.0545], ["S", 0.6669, 0.0015, 0.0001], ["S", 0.6671, 0.001, 0.1103], ["O", 0.8651, 0.4978, 0.7538], ["O", 0.8919, 0.2486, 0.7694], ["O", 0.6206, 0.5091, 0.7587], ["O", 0.6057, 0.6619, 0.5342], ["O", 0.9721, 0.2977, 0.5572], ["O", 0.4121, 0.1264, 0.415], ["Zr", 0.0194, 0.1093, 0.3843], ["Zr", 0.7195, 0.9477, 0.8593], ["Si", 0.6693, 0.0594, 0.3967], ["Si", 0.9283, 0.3938, 0.7389], ["Zr", 0.3276, 0.4277, 0.371], ["O", 0.8663, 0.7418, 0.7701], ["O", 0.5795, 0.7496, 0.45], ["Si", 0.8627, 0.1275, 0.5643], ["O", 0.6802, 0.4517, 0.3409], ["O", 0.3568, 0.4725, 0.7347], ["Si", 0.3078, 0.1608, 0.4444], ["O", 0.2385, 0.2229, 0.4049], ["O", 0.0765, 0.5226, 0.8677], ["O", 0.0042, 0.1268, 0.7132], ["O", 0.4621, 0.3306, 0.6938], ["Zr", 0.1117, 0.8519, 0.325], ["O", 0.6996, 0.2012, 0.2282], ["Si", 0.9765, 0.416, 0.521], ["Si", 0.2433, 0.6134, 0.8557], ["Zr", 0.4527, 0.6454, 0.5931], ["O", 0.9238, 0.0275, 0.5581], ["Si", 0.5356, 0.3641, 0.3085], ["Si", 0.7863, 0.5913, 0.7424], ["O", 0.5077, 0.4977, 0.4006], ["O", 0.5989, 0.1406, 0.6142], ["O", 0.8488, 0.9878, 0.7858], ["O", 0.3123, 0.9318, 0.3461], ["Zr", 0.6233, 0.9943, 0.6546], ["O", 0.7076, 0.5212, 0.5011], ["O", 0.5878, 0.0048, 0.4469], ["Si", 0.6766, 0.3698, 0.5166], ["O", 0.8966, 0.4354, 0.3815], ["O", 0.1482, 0.2317, 0.5067], ["Si", 0.4869, 0.1321, 0.5757], ["O", 0.5619, 0.9461, 0.8204], ["O", 0.9064, 0.064, 0.3239], ["O", 0.4739, 0.0352, 0.5305], ["O", 0.4235, 0.7222, 0.5319], ["O", 0.8227, 0.8364, 0.8527], ["O", 0.9579, 0.6523, 0.3311], ["O", 0.7937, 0.6551, 0.5886], ["O", 0.7247, 0.7743, 0.3256], ["Si", 0.3084, 0.3526, 0.5107], ["O", 0.3427, 0.9175, 0.7663], ["O", 0.1055, 0.5656, 0.5363], ["O", 0.7342, 0.0911, 0.5268], ["O", 0.9738, 0.3897, 0.465], ["O", 0.9231, 0.0178, 0.4422], ["O", 0.8412, 0.132, 0.8865], ["Si", 0.7118, 0.5678, 0.636], ["O", 0.5831, 0.8214, 0.6261], ["O", 0.298, 0.778, 0.8484], ["Si", 0.4897, 0.6616, 0.4941], ["O", 0.5993, 0.8385, 0.9112], ["O", 0.8262, 0.4017, 0.5419], ["O", 0.2104, 0.2443, 0.6494], ["Si", 0.9534, 0.3459, 0.4086], ["O", 0.5926, 0.1138, 0.3617], ["O", 0.7919, 0.633, 0.686], ["O", 0.4223, 0.4166, 0.3109], ["Si", 0.8441, 0.4893, 0.3359], ["O", 0.5509, 0.5443, 0.6318], ["O", 0.3385, 0.6059, 0.8993], ["Zr", 0.1964, 0.9138, 0.6452], ["O", 0.3619, 0.5015, 0.4814], ["O", 0.5514, 0.2951, 0.5568], ["Si", 0.2636, 0.5413, 0.7513], ["O", 0.2678, 0.5441, 0.8089], ["Zr", 0.0152, 0.0045, 0.4991], ["O", 0.0761, 0.9739, 0.8063], ["Si", 0.7381, 0.3609, 0.2431], ["O", 0.3606, 0.4083, 0.5661], ["O", 0.0886, 0.342, 0.3862], ["O", 0.4135, 0.9309, 0.6756], ["O", 0.1689, 0.7837, 0.5938], ["O", 0.6522, 0.2494, 0.4788], ["O", 0.0659, 0.9657, 0.3634], ["O", 0.0501, 0.9685, 0.6455], ["O", 0.1596, 0.7787, 0.6987], ["O", 0.3479, 0.1053, 0.6051], ["O", 0.3915, 0.629, 0.363], ["O", 0.8424, 0.4013, 0.2885], ["Si", 0.4564, 0.4012, 0.7434], ["O", 0.8324, 0.1797, 0.4045], ["Si", 0.3142, 0.8233, 0.7173], ["Si", 0.6107, 0.0894, 0.4953], ["O", 0.1001, 0.4761, 0.7355], ["O", 0.8153, 0.1318, 0.619], ["Zr", 0.5851, 0.6971, 0.3822], ["O", 0.4415, 0.2003, 0.3236], ["O", 0.5965, 0.3668, 0.2551], ["O", 0.6749, 0.945, 0.2705], ["O", 0.8875, 0.7931, 0.5078], ["O", 0.7249, 0.0259, 0.7144], ["O", 0.1155, 0.9034, 0.259], ["O", 0.3772, 0.2811, 0.7836], ["O", 0.1896, 0.0215, 0.4705], ["O", 0.3811, 0.0493, 0.8382], ["Zr", 0.2712, 0.075, 0.7845], ["Si", 0.7581, 0.6659, 0.5326], ["Si", 0.1134, 0.1043, 0.6808], ["O", 0.8518, 0.3232, 0.6896], ["O", 0.9986, 0.5222, 0.6213], ["Zr", 0.4036, 0.3198, 0.6267], ["Si", 0.8685, 0.1024, 0.7443], ["O", 0.3472, 0.7006, 0.73], ["O", 0.6906, 0.412, 0.6324], ["Si", 0.9071, 0.8778, 0.8036], ["Si", 0.7521, 0.9304, 0.3171], ["Si", 0.4328, 0.0862, 0.3613], ["O", 0.8154, 0.475, 0.2007], ["Zr", 0.8254, 0.3412, 0.6226], ["O", 0.6676, 0.9295, 0.3689], ["O", 0.2177, 0.0654, 0.7125], ["Si", 0.1394, 0.6238, 0.5917], ["O", 0.2686, 0.6124, 0.6146], ["Si", 0.4079, 0.9246, 0.8221], ["O", 0.3952, 0.2842, 0.4839], ["H", 0.6981, 0.0384, 0.2605], ["H", 0.627, 0.1563, 0.2046], ["H", 0.1126, 0.9728, 0.2394], ["H", 0.9144, 0.5113, 0.197], ["H", 0.0418, 0.5569, 0.8927], ["H", 0.508, 0.7537, 0.911], ["H", 0.318, 0.5147, 0.91], ["H", 0.8992, 0.2255, 0.8746]]}, "structure_after_r2scan": {"lattice_angstrom": [[11.0, 0.0, 0.0], [-5.5, 9.526, 0.0], [0.0, 0.0, 28.091]], "sites_fractional": [["Mo", 0.1687, 0.6625, 0.0555], ["S", 0.8348, 0.3283, 0.9999], ["S", 0.8353, 0.329, 0.1109], ["Mo", 0.3349, 0.9953, 0.0557], ["S", 0.0017, 0.6622, 0.9998], ["S", 0.0019, 0.6625, 0.1108], ["Mo", 0.1683, 0.1621, 0.0558], ["S", 0.8345, 0.8292, 0.0], ["S", 0.8353, 0.8288, 0.1113], ["Mo", 0.3349, 0.4953, 0.0562], ["S", 0.0016, 0.1617, 0.0001], ["S", 0.0017, 0.1621, 0.1115], ["Mo", 0.5018, 0.8291, 0.0559], ["S", 0.1677, 0.4944, 0.0005], ["S", 0.1676, 0.4956, 0.1114], ["Mo", 0.5017, 0.3292, 0.0556], ["S", 0.1685, 0.9958, 0.0], ["S", 0.1681, 0.9951, 0.1112], ["Mo", 0.6685, 0.6622, 0.0558], ["S", 0.3347, 0.3292, 0.0002], ["S", 0.3351, 0.3286, 0.1115], ["Mo", 0.835, 0.9957, 0.0559], ["S", 0.5014, 0.6614, 0.001], ["S", 0.502, 0.6624, 0.1116], ["Mo", 0.6684, 0.1623, 0.0558], ["S", 0.3358, 0.8292, 0.9999], ["S", 0.3347, 0.8287, 0.1113], ["Mo", 0.8347, 0.4954, 0.0555], ["S", 0.5017, 0.1622, 0.0001], ["S", 0.5014, 0.1624, 0.1114], ["Mo", 0.0015, 0.8291, 0.0555], ["S", 0.6681, 0.4957, 0.9999], ["S", 0.6682, 0.4953, 0.1111], ["Mo", 0.0012, 0.3281, 0.0557], ["S", 0.6687, 0.9965, 0.0007], ["S", 0.6684, 0.9958, 0.1116], ["O", 0.8612, 0.4962, 0.7533], ["O", 0.8895, 0.2484, 0.7694], ["O", 0.6174, 0.5089, 0.7582], ["O", 0.6059, 0.6631, 0.5339], ["O", 0.9707, 0.2984, 0.5578], ["O", 0.4135, 0.1317, 0.4144], ["Zr", 0.0179, 0.1113, 0.3834], ["Zr", 0.7157, 0.9462, 0.8597], ["Si", 0.6688, 0.0603, 0.3969], ["Si", 0.926, 0.393, 0.7388], ["Zr", 0.3277, 0.4285, 0.3681], ["O", 0.8628, 0.7406, 0.7701], ["O", 0.5812, 0.7512, 0.4496], ["Si", 0.8616, 0.1277, 0.5641], ["O", 0.6813, 0.4567, 0.341], ["O", 0.3542, 0.4727, 0.7341], ["Si", 0.3078, 0.1649, 0.4434], ["O", 0.238, 0.2268, 0.4044], ["O", 0.0721, 0.5288, 0.865], ["O", 0.0025, 0.1267, 0.7138], ["O", 0.4591, 0.3305, 0.6932], ["Zr", 0.1143, 0.8542, 0.3247], ["O", 0.7154, 0.2117, 0.2271], ["Si", 0.9766, 0.4169, 0.5213], ["Si", 0.2403, 0.6139, 0.8552], ["Zr", 0.4535, 0.6476, 0.5926], ["O", 0.9234, 0.0283, 0.5574], ["Si", 0.5398, 0.3681, 0.3073], ["Si", 0.7832, 0.5905, 0.7422], ["O", 0.5041, 0.4962, 0.3997], ["O", 0.5972, 0.1409, 0.614], ["O", 0.8458, 0.9871, 0.786], ["O", 0.3153, 0.9361, 0.3459], ["Zr", 0.6213, 0.9947, 0.6548], ["O", 0.7075, 0.5222, 0.5008], ["O", 0.5858, 0.0045, 0.4469], ["Si", 0.6767, 0.3708, 0.5162], ["O", 0.8902, 0.4326, 0.383], ["O", 0.1457, 0.2345, 0.505], ["Si", 0.4861, 0.1332, 0.5754], ["O", 0.5646, 0.9524, 0.8189], ["O", 0.9031, 0.0663, 0.3237], ["O", 0.4729, 0.0362, 0.5303], ["O", 0.4257, 0.7259, 0.5317], ["O", 0.8179, 0.8341, 0.8528], ["O", 0.9599, 0.6554, 0.334], ["O", 0.7925, 0.6539, 0.5884], ["O", 0.7221, 0.7763, 0.3247], ["Si", 0.3064, 0.3545, 0.51], ["O", 0.3432, 0.9206, 0.7655], ["O", 0.1058, 0.5662, 0.5366], ["O", 0.7337, 0.0928, 0.5266], ["O", 0.9743, 0.3897, 0.4653], ["O", 0.9226, 0.0134, 0.4408], ["O", 0.8394, 0.1286, 0.8873], ["Si", 0.7098, 0.5663, 0.6358], ["O", 0.5837, 0.8229, 0.6257], ["O", 0.3008, 0.779, 0.8466], ["Si", 0.4904, 0.6637, 0.4936], ["O", 0.5888, 0.837, 0.9096], ["O", 0.8261, 0.4031, 0.5417], ["O", 0.207, 0.2441, 0.6493], ["Si", 0.952, 0.3461, 0.4089], ["O", 0.5951, 0.1179, 0.3619], ["O", 0.7889, 0.633, 0.6858], ["O", 0.427, 0.4217, 0.3087], ["Si", 0.8447, 0.4919, 0.3371], ["O", 0.5493, 0.5432, 0.6311], ["O", 0.3294, 0.6032, 0.8998], ["Zr", 0.1949, 0.9149, 0.6453], ["O", 0.3617, 0.5045, 0.4815], ["O", 0.5512, 0.2961, 0.5564], ["Si", 0.2611, 0.5412, 0.7514], ["O", 0.2657, 0.5429, 0.8089], ["Zr", 0.0154, 0.0049, 0.4982], ["O", 0.0726, 0.9726, 0.8062], ["Si", 0.748, 0.3686, 0.2429], ["O", 0.3578, 0.408, 0.5657], ["O", 0.0867, 0.3436, 0.3855], ["O", 0.4108, 0.9303, 0.6751], ["O", 0.1699, 0.7856, 0.5937], ["O", 0.6519, 0.2504, 0.4785], ["O", 0.0708, 0.9737, 0.3611], ["O", 0.048, 0.9688, 0.6454], ["O", 0.1573, 0.7791, 0.6986], ["O", 0.3464, 0.1063, 0.6046], ["O", 0.393, 0.6305, 0.362], ["O", 0.8468, 0.4061, 0.2899], ["Si", 0.4535, 0.4012, 0.7429], ["O", 0.8326, 0.1785, 0.4058], ["Si", 0.312, 0.8237, 0.7172], ["Si", 0.6096, 0.0902, 0.4951], ["O", 0.0977, 0.476, 0.7355], ["O", 0.813, 0.1309, 0.6187], ["Zr", 0.5854, 0.6969, 0.3816], ["O", 0.4439, 0.205, 0.3231], ["O", 0.6037, 0.3696, 0.2547], ["O", 0.6692, 0.9478, 0.271], ["O", 0.8882, 0.7935, 0.5078], ["O", 0.7232, 0.0259, 0.7144], ["O", 0.1156, 0.8945, 0.2579], ["O", 0.3741, 0.281, 0.7831], ["O", 0.191, 0.0249, 0.4698], ["O", 0.3787, 0.0494, 0.8377], ["Zr", 0.2687, 0.0749, 0.7846], ["Si", 0.7579, 0.6663, 0.5325], ["Si", 0.111, 0.1043, 0.681], ["O", 0.8511, 0.3219, 0.6893], ["O", 0.9979, 0.5233, 0.6212], ["Zr", 0.3996, 0.3193, 0.6263], ["Si", 0.8663, 0.1021, 0.7447], ["O", 0.3446, 0.701, 0.7305], ["O", 0.69, 0.4111, 0.6325], ["Si", 0.9033, 0.8764, 0.8038], ["Si", 0.7489, 0.9329, 0.3167], ["Si", 0.4355, 0.0914, 0.3608], ["O", 0.8269, 0.4869, 0.2021], ["Zr", 0.8258, 0.3413, 0.6224], ["O", 0.666, 0.9303, 0.3691], ["O", 0.2161, 0.0654, 0.7122], ["Si", 0.1393, 0.6249, 0.5919], ["O", 0.2692, 0.6138, 0.6146], ["Si", 0.4089, 0.9268, 0.8213], ["O", 0.394, 0.2868, 0.4836], ["H", 0.6938, 0.041, 0.26], ["H", 0.6732, 0.1782, 0.1964], ["H", 0.1319, 0.9612, 0.2333], ["H", 0.9275, 0.5345, 0.2011], ["H", 0.035, 0.5636, 0.889], ["H", 0.5003, 0.7494, 0.9118], ["H", 0.2954, 0.515, 0.916], ["H", 0.8933, 0.2256, 0.8783]]}, "definitions": "The barrier for holes is the channel's valence edge less the insulator's, and that for electrons is the insulator's conduction edge less the channel's. By our own rule, the glass's valence edge passes over one filled level for every 20 anions, which in oxides usually puts it 0.2 to 0.7 eV under the highest, and with nitrogen can put it further. Its conduction edge passes over up to as many empty levels that are spread over fewer than ten atoms.", "run_times": ["r²SCAN and HSE06 on the channel in our DFT code, 2 runs (3 to 12 atoms): 8 to 30 s each on 16 vCPUs (AMD EPYC, Intel Xeon).", "melt, quench and vibrations of the glass with PET-MAD, 6 runs (111 atoms): 1,100 to 2,789 s each on 4 vCPUs (AMD EPYC, Intel Xeon).", "r²SCAN relaxation of the glass in our DFT code, 6 runs (111 atoms): 137 to 367 s each on 16 vCPUs (AMD EPYC, Intel Xeon).", "levels of the glass in our DFT code, once with HSE06 and twice with dielectric-dependent PBE0, 6 runs (111 atoms): 236 to 490 s each on 16 vCPUs (AMD EPYC, Intel Xeon).", "melt and quench of the film with PET-MAD, 16 runs (132 atoms): 725 to 1,643 s each on 4 vCPUs (AMD EPYC, Intel Xeon).", "relaxation of the sheet on the film with PET-MAD and D3, 16 runs (168 atoms): 582 to 965 s each on 4 vCPUs (AMD EPYC).", "r²SCAN+rVV10 relaxation of the stack in our DFT code, 16 runs (168 atoms): 53 to 144 s each on 16 vCPUs (AMD EPYC, Intel Xeon)."]}